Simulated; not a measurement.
{"formula": "SrCaSe2", "space_group": "R-3m", "property": "surface energy and band edges", "of": {"face": "(1 0 -1 7)", "termination": "half a plane of Sr, with Se at 0.66 Å beneath it as cut"}, "method": {"name": "r²SCAN+rVV10 on a slab, with HSE06 for the band edges that are marked so", "program": "dft", "known_error": "In our tests on ten faces, ionisation energies were on average 0.4 eV off in HSE06 and 0.8 in r²SCAN, and up to 1.1 and 1.7 too low (MgO), and seven faces' affinities 0.3 and 0.4 eV off on average, and up to 0.9 and 1.2; the surface energy is untested."}, "notes": ["The cut leaves half of one plane on each side, and a face that ends in a whole plane can have very different values.", "The cut breaks 10.4 Sr–Se (3.09 Å) and 4.2 Ca–Se (2.99 Å) bonds per nm², for the two new faces together.", "The slab is bare and stoichiometric. A learned potential (PET-OMat) chose its cut and starting positions, from which r²SCAN+rVV10 relaxed it, with its middle held. A reconstruction may have been missed.", "The remaining notes are on the crystal's structure and ground state.", "The gap in r²SCAN+rVV10 is typically 20 to 30% too narrow, by our tests."], "structure": {"cell": {"a": 4.295, "c": 21.062}, "sites": [["Sr", "3a", 0, 0, 0], ["Ca", "3b", 0, 0, 0.5], ["Se", "6c", 0, 0, 0.2456]], "relaxed_in": "r²SCAN+rVV10", "starting_structure": "a calculated one from the Alexandria database", "slab": {"atoms": 80, "thickness_A": 23.4, "surface_cell": {"a": 8.59, "b": 11.37, "gamma": 100.9}}}, "values": {"surface_energy_J_per_m2": 0.82, "ionisation_energy_eV": 4.4, "electron_affinity_eV": 1.9, "ionisation_energy_hse06_eV": 4.65, "electron_affinity_hse06_eV": 1.67, "gap_at_face_eV": 2.5, "tensile_surface_stress_averaged_over_directions_N_per_m": 0.3, "outer_atoms_move_out_from_slab_middle_A": {"Sr": -0.12}}, "ground_state": {"method": "r²SCAN+rVV10", "program": "dft", "energy_above_hull_meV_per_atom": 10, "magnetic_order": "none"}, "notes_on_the_results": {"notes": ["Another cut of this face gives 0.8 J/m²."]}, "run_times": {"this_property": ["The learned potential PET-OMat, first guess at the structure, which DFT may not use (4 atoms): 12 s on 4 vCPUs (AMD EPYC).", "The learned potential PET-OMat, screening and relaxations of candidate slabs, 3 runs (at most 128 atoms): from 22 s (1 face) to 81 s (13 faces) on 16 vCPUs, summing to 2.2 min.", "r²SCAN+rVV10 relaxation in a fixed cell, 8 runs (cell with vacuum): from 16 s (28 atoms, 8 k-points, 2 steps) to 92 s (56 atoms, 4 k-points, 4 steps) on 16 vCPUs, summing to 6.5 min.", "r²SCAN+rVV10 single point, 5 runs: from 8 s (4 atoms, 120 k-points) to 31 s (20 atoms, 15 k-points, cell with vacuum) on 4 vCPUs (AMD EPYC), summing to 78 s.", "r²SCAN+rVV10 single point, 10 runs (cell with vacuum): from 12 s (32 atoms, 4 k-points) to 69 s (80 atoms, 6 k-points) on 16 vCPUs (AMD EPYC), summing to 5.5 min.", "r²SCAN+rVV10 single point with band energies, 4 runs (cell with vacuum): from 31 s (28 atoms, 15 k-points, bands at 26 k-points) to 3.5 min (80 atoms, 6 k-points, bands at 17 k-points) on 16 vCPUs (AMD EPYC), summing to 8.0 min.", "r²SCAN+rVV10 single point with band energies, 2 runs (4 atoms, bands at 1 k-point): 6 s (108 k-points) and 6 s (64 k-points) on 4 vCPUs (AMD EPYC).", "HSE06 single point (4 atoms, 108 k-points): 9 s on 16 vCPUs (AMD EPYC).", "HSE06 single point, 4 runs (cell with vacuum): from 27 s (20 atoms, 6 k-points) to 3.4 min (56 atoms, 4 k-points) on 16 vCPUs, summing to 8.4 min.", "Together these used 8.3 vCPU-hours.", "These runs were for 4 cuts of its faces together."]}}